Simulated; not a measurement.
{"formula": "RbMnZrSe3", "space_group": "Cmcm", "property": "band gap", "method": {"name": "HSE06, without phonons or spin–orbit coupling", "program": "dft", "known_error": "In our tests HSE06 and r²SCAN disagreed on which magnets are half-metals, as on Co₂MnSi and Co₂FeSi, and we have no test of one spin's gap against measurement."}, "notes": ["HSE06 exaggerates a metal's splitting of the spins, and can make a half-metal of one that really has no such gap, or no moments.", "The calculation keeps the crystal's symmetry, so it could miss a gap that needs orbitals or charges to order, or atoms to pair.", "The remaining notes are on the crystal's structure and ground state.", "Without a U, r²SCAN+rVV10 can turn an insulating sulfide or selenide with moments into a metal, as r²SCAN did GaV₄S₈ in our tests, though most such metals had no gap in HSE06 either.", "r²SCAN+rVV10 can give a metal moments that are too large, or that the real one lacks, and can choose the wrong order."], "caution": "The crystal's structure or ground state is in some doubt; see the notes after the results.", "values": {"band_gap_eV": 0.0, "gap_of_one_spin_eV": 1.63}, "structure": {"cell": {"a": 3.957, "b": 15.204, "c": 10.339}, "sites": [["Rb", "4c", 0, 0.2566, 0.25], ["Mn", "4c", 0, 0.5383, 0.25], ["Zr", "4a", 0, 0, 0], ["Se", "4c", 0, 0.9383, 0.25], ["Se", "8f", 0, 0.3772, 0.5478]], "relaxed_in": "r²SCAN+rVV10", "starting_structure": "a calculated one from the Alexandria database"}, "ground_state": {"method": "r²SCAN+rVV10", "program": "dft", "energy_above_hull_meV_per_atom": 14, "band_gap_eV": 0.0, "magnetic_order": "ferrimagnetic", "kind_of_order_is_decided_in_this_method": false}, "notes_on_the_results": {"notes": ["The valence and conduction bands overlap, by at least 0.61 eV.", "It is a half-metal in HSE06: the majority spin has a gap of 1.63 eV, with the Fermi level about 1.2 eV above the gap's lower edge.", "In r²SCAN+rVV10 it is a half-metal too.", "The remaining notes are on the crystal's structure and ground state.", "The magnetic order is undecided, since the lowest states are too close to rank with confidence."]}, "run_times": {"this_property": ["HSE06 single point with band energies (12 atoms, 81 k-points, bands at 13 k-points, spin-polarised): 4.7 min on 16 vCPUs (Intel Xeon).", "HSE06 single point with band energies (12 atoms, 81 k-points, bands at 13 k-points, spin-polarised): 1.7 min on 32 vCPUs (Intel Xeon).", "PBEsol+U single point, 2 runs (12 atoms, 10 k-points, spin-polarised): 9 s each on 4 vCPUs (Intel Xeon).", "PBEsol+U search for the lowest filling of the orbitals (12 atoms, 10 k-points, spin-polarised, light settings): 12 s on 4 vCPUs (Intel Xeon).", "Together these used 2.2 vCPU-hours."]}}